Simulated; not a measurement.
{"formula": "Cs3TlCe2Te6", "space_group": "C2/m", "property": "relaxed structure and formation energy", "method": {"name": "r²SCAN+rVV10", "program": "dft", "known_error": "On compounds with a large volume per atom in our tests, it missed measured formation enthalpies by 0.06 eV per atom and volumes by 1.7% on average. Its competing phases and elements may have used any of our builds. Put on one zero, their energies agreed within 0.13 meV per atom in nine of ten, but about one magnetic run in fifty ended in another state."}, "notes": ["A learned potential took the relaxation's first steps, and DFT finished it. No distortion of lower symmetry was looked for, except any that an order of spins or orbitals brings, so the crystal may be unstable against one.", "The values with spin–orbit coupling rest on a further run, with no atom moved. All the others leave it out.", "The hull is built from a list of measured and predicted phases of these elements, in the same method. Most of those were relaxed by a learned potential and then loosely by DFT, which in a few left the potential's cell as it was.", "Without spin–orbit coupling, which lowers free atoms of Tl, Pb, Bi and Po, the cohesive energy is too high.", "A label such as Cs1 counts that element's sites, in the structure's order.", "The formation energy is relative to bcc Cs, hcp Tl, fcc Ce and trigonal Te.", "Our list of phases has no other structure of this formula, so none was compared.", "r²SCAN leaves the 4f electron of trivalent Ce at the Fermi level, which can make an insulator a metal. A partly filled 4f shell has several states in r²SCAN, and a calculation can end in one that is up to 0.1 eV per atom above the lowest."], "caution": "Some of these results are doubtful; see the notes after them.", "structure": {"cell": {"a": 8.171, "b": 14.063, "c": 9.098, "beta": 107}, "sites": [["Cs", "2a", 0, 0, 0], ["Cs", "4g", 0, 0.3481, 0], ["Tl", "2d", 0, 0.5, 0.5], ["Ce", "4h", 0, 0.1685, 0.5], ["Te", "4i", 0.2012, 0, 0.6874], ["Te", "8j", 0.2477, 0.3185, 0.6971]], "relaxed_in": "r²SCAN+rVV10", "before_relaxation": {"source": "a calculated one from the Alexandria database", "space_group": "C2/m", "cell": {"a": 8.294, "b": 14.323, "c": 9.183, "beta": 107.39}, "sites": [["Cs", "2a", 0, 0, 0], ["Cs", "4g", 0, 0.3451, 0], ["Tl", "2d", 0, 0.5, 0.5], ["Ce", "4h", 0, 0.1679, 0.5], ["Te", "4i", 0.1989, 0, 0.687], ["Te", "8j", 0.2476, 0.3174, 0.6932]]}}, "values": {"formation_energy_eV_per_atom": -1.29, "energy_above_hull_meV_per_atom": 65, "cohesive_energy_eV_per_atom": 3.66, "band_gap_eV": 0.5, "gap_is_direct": true, "least_direct_gap_eV": 0.5, "density_g_per_cm3": 5.48, "volume_Å3_per_atom": 41.66, "magnetic_order": "none", "formation_energy_with_spin_orbit_eV_per_atom": -1.286, "band_gap_with_spin_orbit_eV": 0.44, "least_direct_gap_with_spin_orbit_eV": 0.44, "dimensions_of_bonding": 3, "is_polar": false, "nearest_neighbours_Å": {"Ce–Te": 3.1, "Tl–Te": 3.36, "Cs–Te": 3.68}, "neighbours": {"Cs1": "6 Te (2 at 3.68 and 4 at 3.88 Å) [CsTe₆ octahedron, angles 73 to 107°]", "Cs2": "6 Te (2 at 3.74, 2 at 3.81 and 2 at 3.89 Å)", "Tl": "6 Te (2 at 3.36 and 4 at 3.42 Å) [TlTe₆ octahedron, angles 82 to 98°]", "Ce": "6 Te (2 at 3.10 and 4 at 3.11 Å) [CeTe₆ octahedron, angles 80 to 94°]", "Te1": "2 Ce at 3.10 Å, 1 Tl at 3.36 Å and 3 Cs (1 at 3.68 and 2 at 3.81 Å)", "Te2": "2 Ce at 3.11 Å (98° apart), 1 Tl at 3.42 Å and 3 Cs (1 at 3.74, 1 at 3.88 and 1 at 3.89 Å)"}, "lowest_mixture_of_other_formulas": [{"formula": "CsCeTe2", "space_group": "R-3m", "share_of_atoms": 0.667, "formation_energy_eV_per_atom": -1.679, "structure_is_by_analogy": true}, {"formula": "Cs2Te3", "space_group": "Cmc2_1", "share_of_atoms": 0.167, "formation_energy_eV_per_atom": -0.924, "structure_is_from": "the Materials Project"}, {"formula": "Tl5Te3", "space_group": "I4/mcm", "share_of_atoms": 0.133, "formation_energy_eV_per_atom": -0.338, "structure_is_from": "the Materials Project"}, {"formula": "Cs2Te2", "space_group": "Pbam", "share_of_atoms": 0.033, "formation_energy_eV_per_atom": -1.103, "structure_is_from": "the Materials Project"}], "energy_above_that_mixture_meV_per_atom": 65}, "notes_on_the_results": {"notes": ["With a gap as narrow as this crystal's, r²SCAN+rVV10 can put the wrong valley lowest, as it does in Ge.", "Through its 6 Te, Tl shares edges with 6 Ce. Through its 6 Te, Ce shares edges with 3 Tl and 3 Ce. That count leaves out Cs.", "No moments survive from a start with parallel spins.", "The band gap is direct, at a point near k = (0.03, 0.25, −0.5). The conduction bands are as low at the zone-boundary point k = (0, 0, 0.5), to within 0.01 eV. Here k is in the reciprocal axes of the conventional cell.", "Spin–orbit coupling changes the gap by at most a third, and on average narrows the direct gaps by under a third of the least one, so the bands are taken not to be inverted by it.", "In r²SCAN+rVV10, a gap as narrow as this crystal's is often half the real one, or less.", "Its Ce comes out tetravalent, with no moment, which is doubtful in a compound without N, O, F or Cl: in our tests Ce was trivalent in all 30 such compounds that had a gap and a measured structure, though most of their formulas ask for that. So the real crystal, if it exists, may have moments on Ce, and then a narrower gap or none, whatever the method's usual error."]}, "run_times": {"relaxation_and_ground_state": ["The learned potential PET-MAD, first guess at the structure, which DFT may not use (12 atoms): 12 s on 4 vCPUs (AMD EPYC).", "r²SCAN+rVV10 single point, 2 runs (12 atoms, 3×3×3 k-mesh): 24 s and 35 s (spin-polarised) on 4 vCPUs (Intel Xeon).", "r²SCAN+rVV10 single point (12 atoms, 128 k-points): 12 s on 16 vCPUs (AMD EPYC).", "r²SCAN+rVV10 relaxation, 2 runs (12 atoms): 9 s (100 k-points, 2 steps) and 16 s (36 k-points, 6 steps) on 16 vCPUs (AMD EPYC).", "r²SCAN+rVV10 single point with band energies, 2 runs (12 atoms, 48 k-points): 12 s (bands at 97 k-points) and 32 s (bands at 32 k-points) on 16 vCPUs.", "r²SCAN+rVV10+SOC single point with band energies, 2 runs (12 atoms, 3×3×3 k-mesh): 26 s (bands at 13 k-points) and 26 s (with a search for the band edges over many further k-points) on 16 vCPUs (Intel Xeon).", "Together these used 40 vCPU-minutes."]}}